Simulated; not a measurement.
{"formula": "ZnMnIrO6", "space_group": "P-31c", "property": "orbital make-up of the electronic states", "method": {"name": "r²SCAN+U (U = 1.7 eV on Mn), with Löwdin's projections of the states", "program": "our DFT code", "known_error": "In our tests on eleven compounds of Cr to Ni, VASP's U, which acts on other orbitals than our DFT code's, gave the d states 1 to 9 points more of the valence edge, in one made the lowest empty state another band's, and moved the d states' centre up by up to 0.4 eV and the anion's p down by up to 0.6 in the five where those were compared, while another choice of orbitals often changes a share by 10 to 60% of itself."}, "notes": ["Our DFT code projects the states on free atoms' orbitals, made orthogonal by Löwdin's method, and our own script averages over energy, so counts and shares are approximate.", "A shell's centre is the mean energy of the middle 80% of its filled states, over all its element's atoms, and its marks are the means around their 10% and 90% points. Its count includes its share of the bonds, so a formally empty shell has one too.", "What a shell has below the lowest energy that is counted, as in the 2s bands of N, O and F, is left out, so its count can be short.", "In our tests against measurement (in arXiv:1505.05245 and arXiv:2007.11150), r²SCAN put the d states of Zn and Cd 1.6 to 3.2 eV too high.", "Energies are from the valence-band top, and states are counted down to −12 eV, or −17 for Zn 3d. A shell may have gaps between its marks, so its centre is a mean and needn't be a level. Weight in a distant band can pull a mark far out, and the centre too.", "The U lowers the filled states of the shell that it acts on and raises the empty ones, so these figures depend on its size.", "The shares of the highest filled and the lowest empty state are means over any states that are degenerate with them. Those within 0.3 eV can differ, since a flatter band nearby can outweigh that state.", "The rest of the states lies in shells that aren't named, such as most elements' outer s, or in no orbital, as between the atoms. Most metals' empty p shells aren't projected on, so their neighbours' counts and shares take in part of that weight.", "These states are calculated without spin–orbit coupling, which would split Ir 5d.", "The remaining notes are on the crystal's structure and ground state.", "r²SCAN+U can choose the wrong magnetic order, or give one to a crystal that really has none."], "caution": "The crystal's structure or ground state is in some doubt; see the notes after the results.", "structure": {"cell": {"a": 4.955, "c": 8.821}, "sites": [["Zn", "2b", 0, 0, 0], ["Mn", "2c", "1/3", "2/3", 0.25], ["Ir", "2d", "2/3", "1/3", 0.25], ["O", "12i", 0.0053, 0.3554, 0.1331]], "relaxed_in": "r²SCAN+U (U = 1.7 eV on Mn)", "starting_structure": "a calculated one from the Alexandria database"}, "values": {"filled_shells": {"Zn 3d": {"electrons_per_atom": 9.9, "centre_eV": -4.82, "lower_mark_eV": -6.1, "upper_mark_eV": -3.1}, "Mn 3d": {"electrons_per_atom": 4.8, "centre_eV": -4.28, "lower_mark_eV": -6.8, "upper_mark_eV": -1.6}, "Ir 5d": {"electrons_per_atom": 6.1, "centre_eV": -4.89, "lower_mark_eV": -7.3, "upper_mark_eV": -0.5}, "O 2p": {"electrons_per_atom": 4.9, "centre_eV": -3.53, "lower_mark_eV": -6.8, "upper_mark_eV": -0.9}}, "shares_within_0.3_eV_of_the_valence_band_top_percent": {"O 2p": 63, "Ir 5d": 30, "Mn 3d": 3, "Zn 3d": 2, "the rest": 2}, "shares_within_0.3_eV_of_the_conduction_band_bottom_percent": {"Ir 5d": 47, "O 2p": 44, "Mn 3d": 5, "Zn 3d": 1, "the rest": 4}, "shares_of_the_highest_filled_state_percent": {"O 2p": 64, "Ir 5d": 30, "Zn 3d": 3, "Mn 3d": 2, "the rest": 2}, "shares_of_the_lowest_empty_state_percent": {"Ir 5d": 51, "O 2p": 39, "Mn 3d": 5, "Zn 3d": 1, "the rest": 5}}, "ground_state": {"method": "r²SCAN+U", "program": "our DFT code", "energy_above_hull_meV_per_atom": 63, "magnetic_order": "antiferromagnetic", "kind_of_order_is_decided_in_this_method": false}, "notes_on_the_results": {"notes": ["The remaining notes are on the crystal's structure and ground state.", "The magnetic order is undecided, since the states that were compared may fill their orbitals differently.", "The crystal has moments on Ir, which has no U, and in our tests on such compounds the gap in r²SCAN+U was typically a third of HSE06's.", "The ground state leaves out spin–orbit coupling, which is strong on Ir, and can change or remove the moments, and with them the order and any gap.", "A further run with spin–orbit coupling ended with markedly other moments than the ground state's, which may or may not be the coupling's doing."]}, "run_times": {"this_property": ["Our DFT code, r²SCAN+U single point with density of states (36 atoms, 96 k-points, 539-point k-mesh for the density of states, spin-polarised): 3.9 min on 16 vCPUs (AMD EPYC)."]}}